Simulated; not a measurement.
{"series": "the reactions of one O vacancy (at O257, a vacancy of O) in a stack of amorphous HfO₂ on amorphous In₃GaZn₂O₈, by the reagent", "what_changes": "the reagent", "about": "These values are gathered from the members' own records, and the series may have further members that aren't given here. A pair of members is compared in the methods that have both. The methods disagree on it if two put it in opposite orders, each by more than any stated margin, and it's otherwise too close to tell if one is within that margin. Signs are counted likewise. A percentage is null where the mean size is within the margin. Agreement between methods doesn't show that they're right.", "quantities": [{"quantity": "the barrier from the start, in eV", "methods_and_checks": [{"for": ["H that leaves", "a proton that strips its H"], "about": "Plane-wave PAW DFT, with waves that fade out about a cutoff of 510 eV and end at 561, the one k-point (¼, ¼, ¼) and 0.01 eV of Gaussian smearing. A learned potential proposed each route, and r²SCAN and HSE06 each relaxed its ends and its elastic band, unless a member's note says otherwise. The other hybrids are single points on HSE06's path, and the other functionals on r²SCAN's. Each member has its own lowest route, so the partner atoms can differ, as well as what the series changes. A route has a start and an end. Each is this route's own local minimum, with the reactants or the products side by side, and their lowest form can lie well under it. Against 10 measured activation energies of H₂'s reaction with dangling bonds and of the H's loss, with zero-point terms, HSE06 was 0.35 eV off on average (16% of their size). That missed our marks, but beat predicting no change between like cases. The others' mean misses were: HISS 0.36 eV (17%), r²SCAN 0.39 eV (18%). At the Si and Ge of a channel, its barriers counted from H₂ in the gas were on average 0.33 eV too low (21%), and its energies to free an H atom 0.48 eV too high (18%). Some of the measured barriers count from H₂ dissolved in the oxide, which could move that first error by 0.1 eV (6%) either way. Those are all in Si, SiGe, SiC or SiO₂, and no other material's, passivant's or step's energy was checked."}, {"for": ["H₂"], "about": "Plane-wave PAW DFT, with waves that fade out about a cutoff of 510 eV and end at 561, the one k-point (¼, ¼, ¼) and 0.01 eV of Gaussian smearing. A learned potential proposed each route, and r²SCAN and HSE06 each relaxed its ends and its elastic band, unless a member's note says otherwise. The other hybrids are single points on HSE06's path, and the other functionals on r²SCAN's. Each member has its own lowest route, so the partner atoms can differ, as well as what the series changes. A route has a start and an end. Each is this route's own local minimum, with the reactants or the products side by side, and their lowest form can lie well under it. A site alone was relaxed once from the clean stack's structure, with no search for lower forms. Against 10 measured activation energies of H₂'s reaction with dangling bonds and of the H's loss, with zero-point terms, HSE06 was 0.35 eV off on average (16% of their size). That missed our marks, but beat predicting no change between like cases. The others' mean misses were: HISS 0.36 eV (17%), r²SCAN 0.39 eV (18%). At the Si and Ge of a channel, its barriers counted from H₂ in the gas were on average 0.33 eV too low (21%), and its energies to free an H atom 0.48 eV too high (18%). Some of the measured barriers count from H₂ dissolved in the oxide, which could move that first error by 0.1 eV (6%) either way. Those are all in Si, SiGe, SiC or SiO₂, and no other material's, passivant's or step's energy was checked."}], "members": [{"member": "H that leaves", "note": "The step is H in the O vacancy → the vacancy + H on a nearby anion, in a cell of charge +1. In r²SCAN another route's end, with the products placed otherwise, lies 0.14 eV under this one's, so the barrier from there is that much higher.", "HSE06": 1.41, "HISS": 1.56, "r²SCAN": 1.4}, {"member": "H₂", "note": "The step is the O vacancy + H₂ → 2 H on its cations.", "HSE06": 1.01, "HISS": 1.06, "r²SCAN": 1.01, "r²SCAN+rVV10": 1.01, "RPBE": 1.1}, {"member": "a proton that strips its H", "note": "The step is H in the O vacancy + H on a nearby anion → the vacancy + H₂, in a cell of charge +2. In r²SCAN another route's start, with the reactants placed otherwise, lies 0.70 eV under this one's, so the barrier from there is that much higher.", "HSE06": 0.89, "HISS": 0.98, "r²SCAN": 0.78}], "agreement": {"margin": 0.05, "all methods": {"on_each_member's_sign": {"agree": 3, "disagree": 0}, "on_each_pair's_order": {"agree": 3, "disagree": 0}}, "HISS against HSE06": {"on_each_member's_sign": {"agree": 3, "disagree": 0}, "on_each_pair's_order": {"agree": 3, "disagree": 0}, "mean_difference": 0.0967, "mean_absolute_difference_as_percent_of_the_mean_size": 8.8, "mean_absolute_difference_in_changes_between_members_as_percent_of_their_mean_size": 19.2}, "r²SCAN against HSE06": {"on_each_member's_sign": {"agree": 3, "disagree": 0}, "on_each_pair's_order": {"agree": 3, "disagree": 0}, "mean_difference": -0.04, "mean_absolute_difference_as_percent_of_the_mean_size": 3.6, "mean_absolute_difference_in_changes_between_members_as_percent_of_their_mean_size": 21.2}}}, {"quantity": "the reverse barrier, in eV", "methods_and_checks": [{"for": ["H that leaves", "a proton that strips its H"], "about": "Plane-wave PAW DFT, with waves that fade out about a cutoff of 510 eV and end at 561, the one k-point (¼, ¼, ¼) and 0.01 eV of Gaussian smearing. A learned potential proposed each route, and r²SCAN and HSE06 each relaxed its ends and its elastic band, unless a member's note says otherwise. The other hybrids are single points on HSE06's path, and the other functionals on r²SCAN's. Each member has its own lowest route, so the partner atoms can differ, as well as what the series changes. A route has a start and an end. Each is this route's own local minimum, with the reactants or the products side by side, and their lowest form can lie well under it. Against 10 measured activation energies of H₂'s reaction with dangling bonds and of the H's loss, with zero-point terms, HSE06 was 0.35 eV off on average (16% of their size). That missed our marks, but beat predicting no change between like cases. The others' mean misses were: HISS 0.36 eV (17%), r²SCAN 0.39 eV (18%). At the Si and Ge of a channel, its barriers counted from H₂ in the gas were on average 0.33 eV too low (21%), and its energies to free an H atom 0.48 eV too high (18%). Some of the measured barriers count from H₂ dissolved in the oxide, which could move that first error by 0.1 eV (6%) either way. Those are all in Si, SiGe, SiC or SiO₂, and no other material's, passivant's or step's energy was checked."}, {"for": ["H₂"], "about": "Plane-wave PAW DFT, with waves that fade out about a cutoff of 510 eV and end at 561, the one k-point (¼, ¼, ¼) and 0.01 eV of Gaussian smearing. A learned potential proposed each route, and r²SCAN and HSE06 each relaxed its ends and its elastic band, unless a member's note says otherwise. The other hybrids are single points on HSE06's path, and the other functionals on r²SCAN's. Each member has its own lowest route, so the partner atoms can differ, as well as what the series changes. A route has a start and an end. Each is this route's own local minimum, with the reactants or the products side by side, and their lowest form can lie well under it. A site alone was relaxed once from the clean stack's structure, with no search for lower forms. Against 10 measured activation energies of H₂'s reaction with dangling bonds and of the H's loss, with zero-point terms, HSE06 was 0.35 eV off on average (16% of their size). That missed our marks, but beat predicting no change between like cases. The others' mean misses were: HISS 0.36 eV (17%), r²SCAN 0.39 eV (18%). At the Si and Ge of a channel, its barriers counted from H₂ in the gas were on average 0.33 eV too low (21%), and its energies to free an H atom 0.48 eV too high (18%). Some of the measured barriers count from H₂ dissolved in the oxide, which could move that first error by 0.1 eV (6%) either way. Those are all in Si, SiGe, SiC or SiO₂, and no other material's, passivant's or step's energy was checked."}], "members": [{"member": "H that leaves", "note": "The step is H in the O vacancy → the vacancy + H on a nearby anion, in a cell of charge +1. In r²SCAN another route's end, with the products placed otherwise, lies 0.14 eV under this one's, so the barrier from there is that much higher.", "HSE06": 1.32, "HISS": 1.4, "r²SCAN": 1.26}, {"member": "H₂", "note": "The step is the O vacancy + H₂ → 2 H on its cations.", "HSE06": 1.01, "HISS": 1.22, "r²SCAN": 0.96, "r²SCAN+rVV10": 0.94, "RPBE": 0.78}, {"member": "a proton that strips its H", "note": "The step is H in the O vacancy + H on a nearby anion → the vacancy + H₂, in a cell of charge +2. In r²SCAN another route's start, with the reactants placed otherwise, lies 0.70 eV under this one's, so the barrier from there is that much higher.", "HSE06": 0.13, "HISS": 0.18, "r²SCAN": 0.12}], "agreement": {"margin": 0.05, "all methods": {"on_each_member's_sign": {"agree": 3, "disagree": 0}, "on_each_pair's_order": {"agree": 3, "disagree": 0}}, "HISS against HSE06": {"on_each_member's_sign": {"agree": 3, "disagree": 0}, "on_each_pair's_order": {"agree": 3, "disagree": 0}, "mean_difference": 0.113, "mean_absolute_difference_as_percent_of_the_mean_size": 13.8, "mean_absolute_difference_in_changes_between_members_as_percent_of_their_mean_size": 13.4}, "r²SCAN against HSE06": {"on_each_member's_sign": {"agree": 3, "disagree": 0}, "on_each_pair's_order": {"agree": 3, "disagree": 0}, "mean_difference": -0.04, "mean_absolute_difference_as_percent_of_the_mean_size": 4.9, "mean_absolute_difference_in_changes_between_members_as_percent_of_their_mean_size": 4.2}}}, {"quantity": "the reaction energy, in eV", "methods_and_checks": [{"for": ["H that leaves", "a proton that strips its H"], "about": "Plane-wave PAW DFT, with waves that fade out about a cutoff of 510 eV and end at 561, the one k-point (¼, ¼, ¼) and 0.01 eV of Gaussian smearing. A learned potential proposed each route, and r²SCAN and HSE06 each relaxed its ends and its elastic band, unless a member's note says otherwise. The other hybrids are single points on HSE06's path, and the other functionals on r²SCAN's. Each member has its own lowest route, so the partner atoms can differ, as well as what the series changes. A route has a start and an end. Each is this route's own local minimum, with the reactants or the products side by side, and their lowest form can lie well under it. Against 10 measured activation energies of H₂'s reaction with dangling bonds and of the H's loss, with zero-point terms, HSE06 was 0.35 eV off on average (16% of their size). That missed our marks, but beat predicting no change between like cases. The others' mean misses were: HISS 0.36 eV (17%), r²SCAN 0.39 eV (18%). At the Si and Ge of a channel, its barriers counted from H₂ in the gas were on average 0.33 eV too low (21%), and its energies to free an H atom 0.48 eV too high (18%). Some of the measured barriers count from H₂ dissolved in the oxide, which could move that first error by 0.1 eV (6%) either way. Those are all in Si, SiGe, SiC or SiO₂, and no other material's, passivant's or step's energy was checked."}, {"for": ["H₂"], "about": "Plane-wave PAW DFT, with waves that fade out about a cutoff of 510 eV and end at 561, the one k-point (¼, ¼, ¼) and 0.01 eV of Gaussian smearing. A learned potential proposed each route, and r²SCAN and HSE06 each relaxed its ends and its elastic band, unless a member's note says otherwise. The other hybrids are single points on HSE06's path, and the other functionals on r²SCAN's. Each member has its own lowest route, so the partner atoms can differ, as well as what the series changes. A route has a start and an end. Each is this route's own local minimum, with the reactants or the products side by side, and their lowest form can lie well under it. A site alone was relaxed once from the clean stack's structure, with no search for lower forms. Against 10 measured activation energies of H₂'s reaction with dangling bonds and of the H's loss, with zero-point terms, HSE06 was 0.35 eV off on average (16% of their size). That missed our marks, but beat predicting no change between like cases. The others' mean misses were: HISS 0.36 eV (17%), r²SCAN 0.39 eV (18%). At the Si and Ge of a channel, its barriers counted from H₂ in the gas were on average 0.33 eV too low (21%), and its energies to free an H atom 0.48 eV too high (18%). Some of the measured barriers count from H₂ dissolved in the oxide, which could move that first error by 0.1 eV (6%) either way. Those are all in Si, SiGe, SiC or SiO₂, and no other material's, passivant's or step's energy was checked."}], "members": [{"member": "H that leaves", "note": "The step is H in the O vacancy → the vacancy + H on a nearby anion, in a cell of charge +1. In r²SCAN another route's end, with the products placed otherwise, lies 0.14 eV under this one's, so the barrier from there is that much higher.", "HSE06": 0.09, "HISS": 0.16, "r²SCAN": 0.14}, {"member": "H₂", "note": "The step is the O vacancy + H₂ → 2 H on its cations.", "HSE06": 0.0, "HISS": -0.16, "r²SCAN": 0.05, "r²SCAN+rVV10": 0.07, "RPBE": 0.33}, {"member": "a proton that strips its H", "note": "The step is H in the O vacancy + H on a nearby anion → the vacancy + H₂, in a cell of charge +2. In r²SCAN another route's start, with the reactants placed otherwise, lies 0.70 eV under this one's, so the barrier from there is that much higher.", "HSE06": 0.76, "HISS": 0.8, "r²SCAN": 0.67}], "agreement": {"margin": 0.05, "all methods": {"on_each_member's_sign": {"agree": 2, "disagree": 1}, "on_each_pair's_order": {"agree": 3, "disagree": 0}}, "HISS against HSE06": {"on_each_member's_sign": {"agree": 2, "disagree": 0, "too_close_to_tell": 1}, "on_each_pair's_order": {"agree": 3, "disagree": 0}, "mean_difference": -0.0167, "mean_absolute_difference_as_percent_of_the_mean_size": 31.8, "mean_absolute_difference_in_changes_between_members_as_percent_of_their_mean_size": 30.3}, "r²SCAN against HSE06": {"on_each_member's_sign": {"agree": 2, "disagree": 0, "too_close_to_tell": 1}, "on_each_pair's_order": {"agree": 3, "disagree": 0}, "mean_difference": 0.00333, "mean_absolute_difference_as_percent_of_the_mean_size": 22.4, "mean_absolute_difference_in_changes_between_members_as_percent_of_their_mean_size": 18.4}}}]}